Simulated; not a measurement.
{"formula": "Ba2YCu3O7", "space_group": "Pmmm", "property": "relaxed structure and ground state", "method": {"name": "revPBE+D3", "program": "dft", "in_general": "The crystal is relaxed with density functional theory in a plane-wave PAW code, using revPBE+D3, with spin. That is revPBE, a GGA functional, with the D3(BJ) correction for dispersion forces. DFT starts from a learned potential's guess (PET-MAD or PET-OMat) where that lies near the starting structure, and from the starting structure too where the guess goes far. A few collinear magnetic orders are tried wherever a moment survives, and the relaxation keeps the starting symmetry unless such an order lowers it. All this is at 0 K, for perfectly ordered crystals, without zero-point energy, spin–orbit coupling or a Hubbard U."}, "values": {"volume_Å3_per_atom": 13.27, "density_g_per_cm3": 6.41, "formation_energy_eV_per_atom": -1.767, "band_gap_eV": 0.0, "magnetic_order": "none"}, "structure": {"cell": {"a": 3.806, "b": 3.903, "c": 11.611}, "sites": [["Ba", "2q", 0, 0, 0.3188], ["Y", "1a", 0, 0, 0], ["Cu", "1h", 0.5, 0.5, 0.5], ["Cu", "2t", 0.5, 0.5, 0.1466], ["O", "1d", 0.5, 0, 0.5], ["O", "2r", 0, 0.5, 0.1206], ["O", "2s", 0.5, 0, 0.1225], ["O", "2t", 0.5, 0.5, 0.3382]], "relaxed_in": "revPBE+D3", "starting_structure": "a measured one from the Crystallography Open Database", "before_relaxation": {"space_group": "Pmmm", "cell": {"a": 3.814, "b": 3.881, "c": 11.639}, "sites": [["Ba", "2q", 0, 0, 0.3173], ["Y", "1a", 0, 0, 0], ["Cu", "1h", 0.5, 0.5, 0.5], ["Cu", "2t", 0.5, 0.5, 0.1455], ["O", "1d", 0.5, 0, 0.5], ["O", "2r", 0, 0.5, 0.1225], ["O", "2s", 0.5, 0, 0.123], ["O", "2t", 0.5, 0.5, 0.3412]]}}, "measured": ["Measured at an unlisted temperature: a = 3.814 Å, b = 3.881 Å and c = 11.639 Å (Capponi et al., Europhysics Letters (EPL), 1987; COD 1001455). The relaxed volume is 0.1% larger. In the measured cell, the relaxed fractional coordinates put every atom within 0.04 Å of its measured place."], "notes_on_the_results": {"notes": ["Relaxed Ba₂YCu₃O₇: space group Pmmm, 13 atoms in the primitive cell, 13.27 Å³ per atom, 6.41 g/cm³", "Neighbours: Ba has 10 O at 2.74 to 3.02 Å. Y has 8 O (4 at 2.38 and 4 at 2.40 Å) [YO₈ cube]. Cu1 has 4 O (2 at 1.88 and 2 at 1.95 Å) [CuO₄ square]. Cu2 has 5 O (2 at 1.93, 2 at 1.97 and 1 at 2.22 Å) [CuO₅ square pyramid]. O1 has 2 Cu at 1.95 Å (180° apart) and 4 Ba at 2.84 Å. O2 and O3 have 2 Cu at 1.93 to 1.97 Å (162 to 164° apart), 2 Y at 2.38 to 2.40 Å and 2 Ba at 2.97 to 3.02 Å. O4 has 2 Cu at 1.88 and 2.22 Å (180° apart) and 4 Ba at 2.74 Å. The shortest Y–Cu distance is 3.21 Å, Ba–Cu 3.38 Å, Cu–Cu 3.40 Å, Ba–Y 3.70 Å, Ba–Ba 3.81 Å and Y–Y 3.81 Å.", "Formation energy: −1.767 eV per atom, from bcc Ba (space group Im-3m), hcp Y (space group P6_3/mmc), fcc Cu (space group Fm-3m) and O₂ molecules.", "Magnetism: no moments. No lower state came from starting with parallel or opposed spins.", "Band gap (revPBE+D3): none, so it is a metal. The density of states at the Fermi level, averaged over about 0.1 eV, is 0.28 per eV per atom."]}, "run_times": {"this_calculation": ["revPBE+D3 single point, 19 runs: from 10 s (13 atoms, 128 k-points, light settings) to 47 s (26 atoms, 64 k-points, spin-polarised, light settings) on 4 vCPUs, summing to 8.6 min.", "revPBE+D3 relaxation (13 atoms, 240 k-points, 6 steps): 9 s on 16 vCPUs (Intel Xeon).", "revPBE+D3 single point with band energies (13 atoms, 270 k-points, bands at 219 k-points): 7 s on 16 vCPUs (AMD EPYC).", "s-dftd3, D3 dispersion energies at several volumes (13 atoms): 2 s on 4 vCPUs (AMD EPYC).", "Together these used 39 vCPU-minutes."]}}